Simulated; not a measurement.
{"defect": "interstitial O", "place": "5.8 Å from the electrode's outer plane at interface 1, in the amorphous SiO₂", "stack": "amorphous SiO₂ between Ru(0001) electrodes with 1.1 more O per nm²", "series": ["Interstitial O, in a stack of amorphous SiO₂ between Ru(0001) electrodes with 1.1 more O per nm², by its depth"], "model": "The clean cell has 185 atoms and an area of 95 Å², with sides of 9.8 and 9.8 Å. It repeats the electrode and the oxide with no vacuum, so it's a shorted capacitor with two interfaces, whose outer planes of metal are 21.1 Å apart. The electrode is 5 atomic planes of hcp Ru(0001). It has r²SCAN's lattice. The oxide has 1 O atom beyond its formula for each interface. The learned potential PET-MAD melted the oxide and cooled it over 19 ps to its bulk's density, with springs that kept the electrode whole, the silica fully bonded and the layers from mixing. r²SCAN took the lowest of 2 such stacks, tried 14 local disturbances on it (none of the last round lowered it by over 0.06 eV), and relaxed its atoms and period. A later switch of two bonds lowered it by 0.7 eV, and is included. It is one model, and a real interface has many structures. A barrier comes from a straight line through the oxide's inner potentials, extended towards the metal, though in a glass they can bend. ", "method": "Plane-wave PAW DFT, with waves that fade out about a cutoff of 510 eV and end at 561, a shifted 2×2×1 k-mesh and 0.2 eV of Gaussian smearing, extrapolated to none. The meta-GGA r²SCAN and the screened hybrid HSE06 each relaxed all the atoms, and the meta-GGA LAK is a single point on r²SCAN's structures. Each functional's last run had a search for lower electronic states, and a free spin unless a note says otherwise. A hybrid gives the oxide the widest gap of these, and is the least suited to the metal. The learned potential PET-MAD relaxed 53 starts at this site. r²SCAN relaxed 7 of the resulting forms, and then the lowest with its ions moved as for a higher and a lower charge. HSE06 began from r²SCAN's lowest, from any near rival of another charge, and with those moves if a level lay near the Fermi level. Before r²SCAN's lowest form was chosen, another learned potential relaxed 64 distortions of the best so far, and r²SCAN relaxed 3 of the new forms that it gave. The lattice is the clean stack's. Every formation energy includes r²SCAN's step to a 4×4×1 mesh, which is +0.03 eV. The oxide's band edges are its bulk's in the same functional, lined up by the potential at its inner atoms. A glass's lie in the tails of its bands. The cell is neutral, so any charge on the defect comes from the electrodes, whose Fermi level sets it. Every value is for this cell's 10.5 × 10¹³ defects per cm², with no correction to a lone defect. Inside the oxide that density favours smaller charges, lowers a positive defect's levels and raises a negative one's. No value has vibrations or temperature.", "known_errors": "Against 10 measured barriers for electrons, in stacks with stoichiometric interfaces, HSE06 was 1.34 eV off on average (42% of their size), mostly too low. That failed our check, as it did no better between like cases than predicting no change. Against 8 measured barriers for electrons, in stacks with oxidised interfaces, HSE06 was 0.80 eV off on average (25% of their size), mostly too low. That failed our check, as it did no better between like cases than predicting no change. A defect's shift of the barrier had the measured sign in 9 of 9 cases in HSE06, as a median over sites, though 7 of those medians were under 0.1 eV. No formation energy or size of a shift was checked. Where this model's barriers differ from a real gate's, a defect inside the oxide can take another charge there, and its energy differs by about its charge times that. In r²SCAN, doubling the cell's area (at one k-point) lowered the formation energies of charged defects inside the oxide by 0.07 to 0.21 eV in HfO₂ (four cases, averaging 3.5% of their mean size) and by 0.4 to 0.5 eV in SiO₂ (three, 23%). It moved two in amorphous Al₂O₃ by −0.1 and +0.7 eV, the second of which had rebuilt the small cell's glass, and two at an interface by up to 0.06 eV. A harder search, from other random starts, agreed within 0.02 eV in 22 of 23 sampled cases, and lowered one O vacancy in a glass by 1.4 eV (23%). Both used only PET-MAD. Further starts from another learned potential lowered 5 of 50 cases by over 0.1 eV, by a median of 0.4 eV (19%) and up to 4.8, and the method says whether this case had those. No search annealed, so a lower form can still be missed, above all in a glass.", "notes": ["With a free spin HSE06 makes a false magnet of this electrode (0.32 μB on its average atom), which its values here include.", "In HSE06 the spins of far atoms differ from the clean stack's, which adds noise to that energy.", "Only places within 3 to 4 Å of one void were tried, and in a glass a search from 1 Å away has ended half an eV apart."], "conventions": "A formation energy exchanges atoms with O₂ molecules. Edges and peaks count from the Fermi level, and the near atoms' places from the defect, with z rising through the oxide from interface 1 to 2. The barrier runs from the Fermi level to the oxide's conduction edge, and HSE06's is for its own relaxed stack. The bands' shift fades towards a far electrode because the two are shorted. A peak is one in the density of Kohn–Sham states on the oxide's atoms near the defect, between −5 and +2.8 eV, and isn't a charge transition level. An orbital of both spins that lay wholly on those atoms would count as two states. The defect's charge state counts from the clean site, and is inferred from the count of electrons, the spin and the electrode's gain of Bader electrons, where those agree. Other charge states are given if they were found within 0.7 eV in r²SCAN, or 0.35 in HSE06. The electrode's gain is a tenth to four fifths of the charge, since the oxide's polarisation offsets part of it, and its outer layer can take part.", "formation_energy_eV": {"HSE06": 0.91, "LAK": 0.45, "r²SCAN": 0.66}, "inferred_charge_state": {"HSE06": "0", "LAK": "−1", "r²SCAN": "−1"}, "other_charge_states_found_eV_higher": {"HSE06": {"−1": 0.11}, "LAK": {"0": 0.38}, "r²SCAN": {"0": 0.19}}, "electron_barrier_of_the_clean_interface_eV": {"HSE06": 3.37, "LAK": 2.76, "r²SCAN": 3.07}, "agreement_of_the_functionals": {"formation_energy": "the same sign in all, with a spread of 0.46 eV, or 68% of its mean size"}, "relaxed_structure": {"HSE06": {"place": "6.1 Å from the electrode's outer plane at interface 1, in the amorphous SiO₂", "bonds_angstrom": {"O186": {"O178": 1.45, "Si116": 1.65}}, "broken_bonds_angstrom": {"Si116–O178": 2.49}, "largest_move_of_a_host_atom_angstrom": {"within 5 Å": 0.86, "beyond": 0.11}, "near_atoms_angstrom": {"O186": [0.0, 0.0, 0.0], "O178": [0.17, 1.37, -0.43], "Si116": [1.3, -0.38, 0.94], "O169": [1.85, 1.06, 1.46], "Si153": [1.05, 2.24, 0.72], "O132": [0.92, -1.28, 2.24], "O78": [2.54, -1.04, 0.16], "O154": [-2.23, -0.6, 1.62], "Si125": [-3.18, -0.77, 0.32], "O120": [-2.59, -1.96, -0.64], "O148": [0.17, 2.99, 1.83], "O92": [-3.47, 0.59, -0.51], "O86": [2.03, 3.22, -0.07], "Si152": [-1.94, -0.87, 3.19], "O177": [-0.98, 0.25, 3.83], "O184": [-0.68, 3.21, -2.42], "O94": [-1.29, 3.92, 0.0]}}, "r²SCAN": {"bonds_angstrom": {"O186": {"Si116": 1.65}}, "new_bonds_between_host_atoms_angstrom": {"Si117–O169": 1.81}, "broken_bonds_angstrom": {"Si116–O169": 2.73}, "largest_move_of_a_host_atom_angstrom": {"within 5 Å": 1.13, "beyond": 0.57}}}, "other_minima_without_the_electronic_search": {"HSE06": [{"eV_higher": 0.11, "bonded_to": "one Si", "spin_in_the_oxide_muB": 1.0}, {"eV_higher": 0.5, "bonded_to": "one Si", "spin_in_the_oxide_muB": 0.6}], "r²SCAN": [{"eV_higher": 0.19, "bonded_to": "one O and one Si"}, {"eV_higher": 0.23, "bonded_to": "two Si", "spin_in_the_oxide_muB": 1.0}, {"eV_higher": 0.51, "bonded_to": "one Si", "spin_in_the_oxide_muB": 1.1}, {"eV_higher": 0.68, "bonded_to": "two Si", "spin_in_the_oxide_muB": 1.1}, {"eV_higher": 0.84, "bonded_to": "one O and one Si"}, {"eV_higher": 1.05, "bonded_to": "one O and one Si"}, {"eV_higher": 1.43, "bonded_to": "one O and one Si"}, {"eV_higher": 1.65, "bonded_to": "one O and one Si"}]}, "electrons": {"HSE06": {"oxide_edges_nearest_the_defect_in_the_clean_stack_eV": {"valence": -4.13, "conduction": 3.34}, "those_edges_as_the_layer_of_defects_shifts_them_eV": {"valence": -4.13, "conduction": 3.35}, "peaks_that_it_adds_in_that_gap": [{"eV": -3.26, "state": "filled", "states_on_the_near_atoms": 2.0, "mostly_on": ["O178", "O186"]}], "bader_electrons_gained_by_the_electrode": 0.0, "bader_charges": {"O186": -0.84, "O178": -0.82, "Si116": 3.3}, "their_changes_from_the_clean_stack": {"O178": 0.83, "Si116": 0.0}, "spin_on_the_near_atoms_muB": 0.0, "shift_of_the_oxide's_bands_eV_by_distance_from_that_interface": {"5 Å": 0.01, "9 Å": -0.03, "12 Å": -0.05, "15 Å": -0.04, "17 Å": -0.02}}, "LAK": {"oxide_edges_nearest_the_defect_in_the_clean_stack_eV": {"valence": -3.47, "conduction": 2.75}, "those_edges_as_the_layer_of_defects_shifts_them_eV": {"valence": -1.81, "conduction": 4.4}, "peaks_that_it_adds_in_that_gap": [{"eV": -1.64, "state": "filled", "states_on_the_near_atoms": 3.5, "mostly_on": ["O186", "O132", "O178"]}, {"eV": -1.07, "state": "filled", "states_on_the_near_atoms": 1.6, "mostly_on": ["O132", "O178", "O78"]}, {"eV": 0.9, "state": "empty", "states_on_the_near_atoms": 1.0, "mostly_on": ["O186"]}], "bader_electrons_gained_by_the_electrode": -0.54, "bader_charges": {"O186": -0.9, "Si116": 3.35}, "their_changes_from_the_clean_stack": {"Si116": 0.0}, "spin_on_the_near_atoms_muB": 0.99, "shift_of_the_oxide's_bands_eV_by_distance_from_that_interface": {"5 Å": 1.56, "9 Å": 1.92, "11 Å": 1.82, "14 Å": 1.2, "17 Å": 0.64}}, "r²SCAN": {"oxide_edges_nearest_the_defect_in_the_clean_stack_eV": {"valence": -3.31, "conduction": 3.05}, "those_edges_as_the_layer_of_defects_shifts_them_eV": {"valence": -1.7, "conduction": 4.66}, "peaks_that_it_adds_in_that_gap": [{"eV": -1.47, "state": "filled", "states_on_the_near_atoms": 2.7, "mostly_on": ["O186", "O132", "O178", "O174"]}, {"eV": -1.0, "state": "filled", "states_on_the_near_atoms": 1.7, "mostly_on": ["O132", "O178", "O186"]}, {"eV": 0.72, "state": "empty", "states_on_the_near_atoms": 1.0, "mostly_on": ["O186"]}], "bader_electrons_gained_by_the_electrode": -0.53, "bader_charges": {"O186": -0.9, "Si116": 3.32}, "their_changes_from_the_clean_stack": {"Si116": 0.0}, "spin_on_the_near_atoms_muB": 0.99, "shift_of_the_oxide's_bands_eV_by_distance_from_that_interface": {"5 Å": 1.52, "9 Å": 1.86, "11 Å": 1.77, "14 Å": 1.15, "17 Å": 0.62}}}, "run_times": ["search of the defect's forms with the learned potential PET-MAD, 2 runs (186 atoms): 323 to 374 s each on 16 vCPUs (AMD EPYC).", "relaxation with r²SCAN, 13 runs (185 to 186 atoms): 163 to 1,839 s each on 16 vCPUs (AMD EPYC, AMD EPYC 9755, AMD EPYC 9R45, Intel Xeon, Intel Xeon 6975P-C).", "single point with r²SCAN, 5 runs (185 to 186 atoms): 195 to 1,393 s each on 16 vCPUs (AMD EPYC, AMD EPYC 9755, Intel Xeon 6975P-C).", "relaxations with a learned potential, and not DFT (186 atoms): 9 s on one shared H100.", "single point with r²SCAN (186 atoms): 39 s on one H100.", "relaxation with r²SCAN (185 atoms): 20 s on one H100.", "single point with HSE06 (185 atoms): 1,002 s on one H200.", "relaxation with HSE06, 6 runs (185 to 186 atoms): 87 to 164 s each on one H100.", "single point with HSE06, 3 runs (185 to 186 atoms): 198 to 320 s each on one H100.", "single point with LAK (185 atoms): 747 s on 16 vCPUs (AMD EPYC).", "single point with LAK, 3 runs (186 atoms): 31 to 43 s each on one H100."]}